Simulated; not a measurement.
{"formula": "Li2BaCd2Ge2", "space_group": "R-3m", "property": "optical response and colour of a metal", "method": {"name": "r²SCAN", "program": "dft", "known_error": "In our tests on 21 metals, its reflectance near 633 nm missed the measured one by 4 percentage points in the median, but by 19 to 28 in copper, TiN and AuAl₂, and in an earlier test by 38 in VN."}, "notes": ["The spectrum is that of independent particles, without local fields or spin–orbit coupling. The free electrons' damping isn't calculated, but taken as 0.1 eV. The transitions between bands are smeared by 0.1 eV, and their lifetimes, which would smooth peaks and dips, are left out.", "A reflectance is a flat surface's at normal incidence, and the colour is that of its mirror reflection in daylight. They and ε are means over polarisations. The film is free-standing and has that mean ε, and the sunlight is AM1.5G. The sphere is far smaller than the wavelength, and a value for a range is a mean over photon energy. The dip is the lowest clear local minimum from 390 to 750 nm, and its place is only rough.", "The lowest plasmon is taken as the first energy at which ε₁ rises through zero with an ε₂ under 2, or under 5 if that zero is sharp. The strongest peak of energy loss can lie far higher. Over 8 eV ε₁ often grazes zero, so the plasmon can be many eV wide, and another zero could have counted. Its energy hasn't been tested against measurement."], "structure": {"cell": {"a": 4.6, "c": 26.249}, "sites": [["Li", "6c", 0, 0, 0.1429], ["Ba", "3a", 0, 0, 0], ["Cd", "6c", 0, 0, 0.4378], ["Ge", "6c", 0, 0, 0.2474]], "relaxed_in": "r²SCAN", "starting_structure": "a calculated one from the Open Quantum Materials Database"}, "values": {"unscreened_plasma_energy_of_free_electrons_eV": 2.69, "least_unscreened_plasma_energy_over_polarisations_eV": 2.12, "polarisation_of_plasmon_and_onset": "across c", "lowest_plasmon_eV": 10.53, "interband_onset_eV": null, "reflectance_percent": {"450 nm": 42, "550 nm": 42, "633 nm": 46, "650 nm": 47}, "permittivity_at_633_nm": {"ε1": 4.5, "ε2": 16}, "dip_in_reflectance": {"wavelength_nm": 510, "reflectance_percent": 39}, "interband_ε2": {"0.5 eV": 7.8, "0.75 eV": 11, "1 eV": 12, "1.25 eV": 12, "1.5 eV": 14, "2 eV": 16, "3 eV": 12, "5 eV": 6.5}, "colour_CIELAB": {"L*": 71, "a*": 3, "b*": 2, "C*": 4}, "sunlight_absorbed_by_an_opaque_piece_percent": 57, "daylight_through_a_10_nm_film_percent": 32, "width_of_hyperbolic_range_eV": 0.0, "absorption_of_a_small_sphere_in_water_um2_per_um3": {"400 to 700 nm": 14, "700 to 1350 nm": 4.8}, "mean_interband_ε2_from_800_to_2500_nm": 11}, "ground_state": {"method": "r²SCAN", "program": "dft", "energy_above_hull_meV_per_atom": 0, "magnetic_order": "none"}, "notes_on_the_results": {"notes": ["The free electrons' plasma energy is 2.69 eV (2.9 across c and 2.1 along c). The plasmon is given for light polarised across c, where the crystal conducts best. That polarisation's ε₁ first rises through zero at 0.64 eV, but with an ε₂ of 13 that is too damped to count as a plasmon. The lowest zero that is sharp, or has little loss, is the plasmon at 10.53 eV.", "Up to 8 eV, the mean ε₂ of the transitions between bands has local peaks of 19 at 1.8 eV and 15 at 3.2 eV. For light polarised across c, the ε₂ of the transitions between bands is already over 1 at 0.3 eV, the lowest energy that is looked at, so no onset is given. A clear window, in which it stays under 1 just above the plasmon, is looked for only where the plasmon lies under 5 eV.", "At 633 nm, by axis, ε is 5.0 + 19i across c and 3.4 + 11i along c. Depending on the polarisation, it reflects 50% across c and 39% along c, a contrast of 11 points.", "The absorption of a small sphere of it in water has no strong, clear peak between 0.5 and 5 eV, but rises to 81 μm² per μm³ by 5 eV. The sphere's plasmon needs ε₁ near −3.5 and a small ε₂.", "From 3.20 eV to 4.48 eV, ε₁ is negative for one polarisation and positive for another, and that is the widest of several such stretches. But to count as hyperbolic it has to be larger in size than ε₂ in both, and no such range is 0.05 eV wide. Within that stretch it comes nearest at 3.48 eV, where ε is −4.7 + 13i across c and 7.3 + 8.3i along c."]}, "run_times": {"this_property": ["r²SCAN single point with independent-particle optics (7 atoms, 400 k-points, 51 empty bands): 7.4 min on 4 vCPUs (AMD EPYC)."]}}